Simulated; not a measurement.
{"property": "capture of carriers at a defect's level", "host": "diamond", "formula": "C", "space_group": "Fd-3m", "defect": "S on a site of C next to an interstitial H", "symbol": "S_C–H_i", "level": "(0/-1)", "series": ["Capture at the levels of S_C–H_i in diamond", "Capture at the (0/-1) level of S_C in diamond, alone and with a neighbouring defect", "Capture at the (0/-1) level of H_i in diamond, alone and with a neighbouring defect"], "method": "Every value is calculated by DFT, and not measured, in our plane-wave PAW DFT code. Each is under its method's name: the screened hybrid HSE06; DD-r²SCAN, which is r²SCAN with a share of 1/ε∞ = 0.173 of unscreened exact exchange; the middle-range hybrid HISS; or plain r²SCAN, whose gap is too narrow. The cell has 216 sites, on r²SCAN's lattice, with a shifted 2×2×2 k-mesh and smooth cutoffs centred on 480 eV (HSE06 and HISS) and 510 eV (DD-r²SCAN and r²SCAN). Each charge's start came from a search of many sites, shapes and spins in r²SCAN and HSE06, on an earlier build. HSE06 relaxed those starts. To find two states that a downhill path joins, one charge's structure is then given the other charge and relaxed. Each method relaxed both states at those spins, and followed each along the line through the minima, with closed shells kept unpolarised. Lower electronic states were searched for at both minima's structures, and not at the other points. The points take a looser SCF tolerance than the default, which moved a test's energy by under 0.2 meV. Where the carrier leaves its orbital on the defect, the difference of the two curves is extended as a straight line. Levels have Kumagai and Oba's correction (Phys. Rev. B 89, 195205), and count from that method's own band edges. Cross-sections follow Alkauskas, Yan and Van de Walle (Phys. Rev. B 90, 075202), on each method's anharmonic curves. All take HSE06's electron–phonon coupling with the bands within 26 meV of the edge, uncorrected for the cell's charge, and a point charge's Sommerfeld factor at HSE06's harmonic mean mass. That analysis is by our own code. There is no spin–orbit coupling, dispersion term, vibrational entropy or narrowing of the gap by vibrations.", "lab_check": {"result": "This kind missed most of the marks that were set before it was compared with measurements. Only its levels passed. The figures are HSE06's, mostly for Si, Ge and GaN, and no gate oxide or silicon nitride was checked.", "levels": "Passed in HSE06 and DD-r²SCAN, and missed in the other two. 55 of 57 were found, and missed by 0.13 eV on average (10% of the gap), and by up to 0.67. DD-r²SCAN's missed by 0.13, HISS's by 0.18 and r²SCAN's by 0.28. Differences within a host missed by 0.14 eV, which is 90% of their mean size, though those over 0.2 eV had the right sign in 93% of pairs. The only three in oxides (Ga₂O₃ and ZnO) were all about 0.4 eV too shallow (34 to 71% of their depth). HSE06's gaps of GaN and AlN are 8% too narrow, and the other hybrids' 5 to 16% too wide. Oxides' gaps may be further off.", "relaxation_energies": "Missed. 20 were too large by 0.17 eV on average (53% of the measured mean), as an offset and not a factor, and the other hybrids' were larger still. In GaN about 0.07 eV of that comes from how the measured ones are defined. Changes within a host were good to 28%, and those over 0.1 eV had the right sign in 96% of pairs. Ten phonon energies were 37% too low, largely as they leave out the ions beyond the cell.", "light": "Missed. All 16 energies were too low, by 0.45 eV on average (17%; DD-r²SCAN's missed by 12% and HISS's by 11%) and by up to 1.3 in ZnO, though changes over 0.2 eV within a host all had the right sign. Ten widths in GaN were within 11% on average, but their order was unreliable.", "cross_sections": "Missed badly. 30 of 44 got a value. The 16 that release under three times their relaxation energy were off by a median factor of 10, and by up to 10⁵. The other 14 were off by a median factor of about 6,000, and by up to 10¹⁰ or more, nearly all too low, as were all 7 at attractive centres.", "barriers": "Missed. The cross-sections' own had a value for only 11, which missed by 0.02 eV on average, or as much as their size. Of the 16 classical barriers on the curves, 8 were under 0.1 eV, and the rest were 0.12 to 2.3 eV. So a high barrier or a small cross-section here doesn't show that the real capture is slow."}, "known_error": "A random sample, of 69 levels of 25 defects, was repeated in HSE06 in a cell about twice as large, at one k-point. In gaps over 2 eV the levels moved by 0.3% of the gap on average, the relaxation energies by 1.5% of their mean and the barriers by 5% of theirs. In narrower gaps those were 1.3%, 7% and 27%, the last mostly in a few cases. Cross-sections typically moved under twofold, but at worst by over 10⁵ (in Ge). By the later, fuller set of those repeats, about one in nine distances between the minima, and one in seven Huang–Rhys factors, moved by 10% or more. Searching 26 crossings in all coordinates changed their barriers by about 20% of their mean, and lowered 5 by over 0.1 eV. In a small cell, VASP's HSE06 repeated 172 sums of the two relaxation energies to 0.3% of their mean in the wider gaps, and to 0.5% in the narrower. In one more it ended in another electronic state, and was 55% higher. A barrier that rests on an extended curve is rough. Searching 61 defects again, with three times the random moves, found a lower state at 7 of their 183 stable charges (4%).", "definitions": "Q is the mass-weighted distance along the straight line from the higher charge's minimum (x = 0) to the lower's (x = 1). A charge's relaxation energy is its energy at the other's structure above its own minimum. Its phonon energy is from the cell's curvature along Q about that minimum, and its Huang–Rhys factor counts the phonons in its relaxation. A barrier on the curves is the least classical energy at which the two states meet, with the carrier at its band's edge. Tunnelling or a crossing off the line can make a real activation energy far lower, and a repulsive centre's field adds to it. Marcus's is (released − λ)²/4λ, for the mean relaxation energy λ, where the two are within twofold. A capture is inverted if it releases more than the final charge's relaxation energy. Light's energies are vertical ones, between the level and that band's edge. They're given where they lie in the gap and both charges keep the carrier on the defect, and don't show that it glows. A width is at half height, for a Gaussian. It takes one vibration along the line for all those in the cell, and so is narrower than they would give wherever soft and stiff ones both take part. A cross-section is for direct capture by many phonons alone, into one final structure, and is the coefficient over √(3kT/m), with the density-of-states mass. It leaves out capture through excited or hydrogen-like states, other vibrations, Auger capture and light, so a real one can be far larger. The carrier is taken to be in its band, though many oxides trap holes by themselves. A host's atom between the sites, with an empty site beside it, has sometimes just swung aside by about 1 Å, with its bonds whole. A small v is a vacancy.", "notes_with_values_in_HSE06_unless_they_name_another_method": ["Some of these results are doubtful; see the notes after them."], "band_gap_eV": {"HSE06": 5.3, "DD-r²SCAN": 5.59, "HISS": 6.02, "r²SCAN": 4.36}, "level_above_valence_band_eV": {"HSE06": 5.24, "DD-r²SCAN": 5.44, "HISS": 5.9, "r²SCAN": 4.55}, "distance_between_the_minima_u½Å": {"HSE06": 0.78, "DD-r²SCAN": 0.74, "HISS": 0.81, "r²SCAN": 0.64}, "longest_move_of_an_atom_Å": {"HSE06": 0.11, "DD-r²SCAN": 0.1, "HISS": 0.12, "r²SCAN": 0.09}, "states": [{"charge": 0, "net_spin_μB": 1, "structure_in_HSE06": "One S lies on a 4-fold site of C, with 1 H at 1.28 Å and 4 C at 1.71 to 1.79 Å. One H lies between the sites, with 1 S at 1.28 Å and 9 C at 1.64 to 1.92 Å. Those two atoms are 1.28 Å apart.", "relaxation_energy_eV": {"HSE06": 0.3, "DD-r²SCAN": 0.3, "HISS": 0.38, "r²SCAN": 0.21}, "phonon_energy_meV": {"HSE06": 63, "DD-r²SCAN": 66, "HISS": 69, "r²SCAN": 63}, "Huang_Rhys_factor": {"HSE06": 4.8, "DD-r²SCAN": 4.5, "HISS": 5.5, "r²SCAN": 3.3}}, {"charge": -1, "net_spin_μB": 0, "structure_in_HSE06": "One S lies on a 4-fold site of C, with 1 H at 1.28 Å and 4 C at 1.72 to 1.86 Å. One H lies between the sites, with 1 S at 1.28 Å and 9 C at 1.64 to 1.93 Å. Those two atoms are 1.28 Å apart.", "relaxation_energy_eV": {"HSE06": 0.22, "DD-r²SCAN": 0.22, "HISS": 0.29, "r²SCAN": 0.14}, "phonon_energy_meV": {"HSE06": 60, "DD-r²SCAN": 61, "HISS": 64, "r²SCAN": 56}, "Huang_Rhys_factor": {"HSE06": 3.7, "DD-r²SCAN": 3.6, "HISS": 4.5, "r²SCAN": 2.5}}], "electron_capture": {"reaction": "S_C–H_i(0) + e⁻ → S_C–H_i(-1)", "centre": "neutral", "energy_released_eV": {"HSE06": 0.05, "DD-r²SCAN": 0.15, "HISS": 0.12, "r²SCAN": -0.19}, "barrier_on_the_curves_eV": {"HSE06": 0.04, "DD-r²SCAN": 0.01, "HISS": 0.03}, "Marcus's_barrier_eV": {"HSE06": 0.04, "DD-r²SCAN": 0.01, "HISS": 0.03, "r²SCAN": 0.19}, "absorbed_light_that_frees_the_carrier_eV": {"HSE06": 0.36, "DD-r²SCAN": 0.44, "HISS": 0.49}, "direct_multiphonon_cross_section_at_300_K_cm²": {"HSE06": 8.2e-16, "DD-r²SCAN": 3.2e-15, "HISS": 1.3e-15}, "its_range_among_the_hybrids_in_decades": 0.6, "in_HSE06": {"coupling_eV_per_u½Å": 0.062, "coupling_taken_at": "S_C–H_i(-1)", "Sommerfeld_factor_at_300_K": 1.0, "coefficient_at_300_K_cm³_per_s": 1.4e-08, "cross_section_cm²": {"150 K": 1.1e-15, "450 K": 7.1e-16}, "its_activation_energy_near_300_K_eV": -0.01}}, "hole_capture": {"reaction": "S_C–H_i(-1) + h⁺ → S_C–H_i(0)", "centre": "attractive", "energy_released_eV": {"HSE06": 5.24, "DD-r²SCAN": 5.44, "HISS": 5.9, "r²SCAN": 4.55}, "barrier_rests_on_an_extended_curve_in": "r²SCAN", "barrier_on_the_curves_eV": {"HSE06": "over 2.5", "DD-r²SCAN": "over 2.5", "HISS": "over 2.5", "r²SCAN": "over 2.5"}, "Marcus's_barrier_eV": {"HSE06": "over 2.5", "DD-r²SCAN": "over 2.5", "HISS": "over 2.5", "r²SCAN": "over 2.5"}, "emitted_light_eV": {"HSE06": 4.94, "DD-r²SCAN": 5.14, "HISS": 5.53, "r²SCAN": 4.34}, "its_width_at_0_K_eV": {"HSE06": 0.35, "DD-r²SCAN": 0.35, "HISS": 0.4, "r²SCAN": 0.3}, "doubts_on_the_cross_section": "In HSE06 the capture releases over three times its relaxation energy, where one vibration gives far too little, and other routes usually take over. An attractive centre often captures much faster through its hydrogen-like states.", "direct_multiphonon_cross_section_at_300_K_cm²": {"HSE06": "under 1e-24", "DD-r²SCAN": "under 1e-24", "HISS": "under 1e-24", "r²SCAN": "under 1e-24"}, "in_HSE06": {"coupling_eV_per_u½Å": 0.057, "coupling_taken_at": "S_C–H_i(0)", "Sommerfeld_factor_at_300_K": 16.0}}, "agreement_between_methods": {"the_level_lies": {"in the gap's upper half": "HSE06, DD-r²SCAN and HISS", "outside the gap": "r²SCAN"}, "the_lower_barrier_on_the_curves_is": {"the electron's": "HSE06, DD-r²SCAN, HISS and r²SCAN"}, "the_electron's_capture_is": {"not inverted": "HSE06, DD-r²SCAN, HISS and r²SCAN"}, "the_hole's_capture_is": {"inverted": "HSE06, DD-r²SCAN, HISS and r²SCAN"}, "range_of_λ_among_the_hybrids_as_percent_of_its_mean": 26}, "atoms_in_HSE06": {"orbital_that_takes_the_carrier": "By Löwdin's projections at x = 0.5 and one k-point, which can make like atoms differ, it has 29% on S1 (mostly p), 11% on C6 (mostly p), 7% on C4 (mostly p) and 7% on C5 (mostly p), and 8% on the half of the atoms that is furthest from the defect.", "bonds_and_near_distances_that_change_most_Å_from_0_to_-1": ["S1–C6 1.785 → 1.856", "C11–C4 1.466 → 1.442", "C12–C5 1.466 → 1.442", "C2–C8 1.602 → 1.622", "C8–C1 1.602 → 1.622", "C2–C4 1.547 → 1.529"], "columns": "atom | place at x = 0, in Å from the defect's middle | move to x = 1, in Å | moments at x = 0 and 1, in μB", "nearest_atoms": ["S1 | -0.35 0.38 -0.38 | 0.07 0.05 -0.05 | 0.32 0.00", "H1 | 0.35 -0.38 0.38 | 0.03 0.03 -0.03 | 0.01 0.00", "C1 | 1.28 0.47 1.43 | -0.01 0.01 0.02 | 0.01 0.00", "C2 | 1.28 -1.43 -0.47 | -0.01 -0.02 -0.01 | 0.01 0.00", "C3 | -0.57 -1.39 1.39 | 0.01 0.01 -0.01 | 0.01 0.00", "C4 | 0.42 -0.65 -1.50 | -0.01 -0.05 -0.02 | 0.09 0.00", "C5 | 0.42 1.50 0.65 | -0.01 0.02 0.05 | 0.09 0.00", "C6 | -1.55 -0.56 0.56 | 0.03 0.02 -0.02 | 0.07 0.00", "C7 | -1.48 1.36 -1.36 | -0.03 0.01 -0.01 | 0.03 0.00", "C8 | 2.15 -0.46 0.46 | 0.00 0.00 0.00 | 0.01 0.00", "C9 | 0.35 -2.27 0.46 | 0.00 0.00 -0.01 | 0.00 0.00", "C10 | 0.35 -0.46 2.27 | 0.00 0.01 0.00 | 0.00 0.00", "C11 | -0.54 -1.44 -2.28 | 0.00 -0.02 -0.01 | 0.02 0.00", "C12 | -0.54 2.28 1.44 | 0.00 0.01 0.02 | 0.02 0.00"]}, "curves_in_HSE06": {"columns": "x | Q in u½Å | the cell's energy in eV above its own minimum, of S_C–H_i(0) | of S_C–H_i(-1). Brackets mark a point that the curve leaves out, as one charge's electrons are changing their state there or before it, and a dash one that wasn't obtained.", "points": ["-4.32 | -3.35 | (3.348) | (3.274)", "-1.50 | -1.16 | (0.434) | (1.114)", "-0.69 | -0.53 | 0.130 | 0.576", "0.00 | 0.00 | 0.000 | 0.225", "0.25 | 0.19 | 0.018 | 0.131", "0.50 | 0.39 | 0.074 | 0.060", "0.75 | 0.58 | 0.170 | 0.016", "1.00 | 0.78 | 0.305 | 0.000", "1.75 | 1.36 | 0.961 | 0.161", "2.43 | 1.89 | 1.868 | 0.623", "3.11 | 2.41 | 3.041 | 1.413", "3.80 | 2.95 | 4.528 | 2.606"]}, "host_crystal": {"primitive_cell_Å": ["0.0000 1.7799 -1.7799", "-1.7799 -1.7799 0.0000", "0.0000 1.7799 1.7799"], "supercell_matrix": [[-3, 0, 3], [-3, 0, -3], [-3, -6, -3]], "nearest_image_Å": 10.7, "means_over_directions_in_r²SCAN": {"optical_permittivity": 5.78, "static_permittivity": 5.78}, "masses_of_one_band_and_valley_in_HSE06": {"electron": {"density_of_states": 0.48, "harmonic_mean": 0.37}, "hole": {"density_of_states": 0.61, "harmonic_mean": 0.33}}}, "notes_on_the_results": {"notes_with_values_in_HSE06_unless_they_name_another_method": ["In r²SCAN the level lies outside the gap, so one of the two charges would give up its carrier to a band."]}, "run_times": ["HSE06 relaxation and search for lower electronic states in our DFT code, 3 runs (217 atoms): 34 to 53 s each on one H100.", "HSE06 in our DFT code: both charges' relaxations, the points of both curves, and the searches for lower electronic states (217 atoms): 259 s on one H100.", "HSE06 relaxation of the perfect supercell, and band edges in the primitive cell, in our DFT code (216 atoms): 11 s on one H200.", "HSE06 electron–phonon couplings with the band edges in our DFT code (217 atoms): 148 s on one H100.", "DD-r²SCAN in our DFT code: both charges' relaxations, the points of both curves, and the searches for lower electronic states (217 atoms): 340 s on one H100.", "DD-r²SCAN relaxation of the perfect supercell, and band edges in the primitive cell, in our DFT code (216 atoms): 16 s on one H200.", "HISS in our DFT code: both charges' relaxations, the points of both curves, and the searches for lower electronic states (217 atoms): 316 s on one H100.", "HISS relaxation of the perfect supercell, and band edges in the primitive cell, in our DFT code (216 atoms): 32 s on one H200.", "r²SCAN in our DFT code: both charges' relaxations, the points of both curves, and the searches for lower electronic states (217 atoms): 1,448 s on 32 vCPUs (AMD EPYC 9755).", "r²SCAN relaxation of the perfect supercell, and band edges in the primitive cell, in our DFT code (216 atoms): 22 s on 32 vCPUs (AMD EPYC)."]}